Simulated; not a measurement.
{"fragment": "Ta(HN(CH3)2)(N(CH3)2)3N", "formula": "TaC8H25N5", "face": "ε-TaN(10-11)", "about": "Part of a network of reactions for the thermal atomic layer deposition of TaN on itself. The slab was cut from the crystal at rev-vdW-DF2's lattice (a = 5.210, c = 2.913 Å), and is 9.2 Å thick, with its lowest 58% of atoms held and N outermost. In rev-vdW-DF2 it had the lowest surface energy of 12 endings with the film's own formula, of 4 low-index faces that aren't polar, each in its smallest cell. In rev-vdW-DF2's tests of this slab with Cl, CO and an adatom, a finer k-mesh than the energies' moved an energy of adsorption by up to 0.02 eV (0.7%), a wider cell (where the site was the same) by 0.006 eV (0.3%), and more held layers by 0.03 eV (1.1%), where the percentages are of those energies' mean size. Vibrations are taken on a rigid slab, so by the reduced mass the stretch of a bond to one of its N, other than H's, can be a quarter or more too low. The film is taken to be this form of the crystal, though it may grow in another, or be amorphous.", "method": "Plane-wave PAW DFT. rev-vdW-DF2 made the structures and vibrations, from starts that learned potentials proposed, and r²SCAN+rVV10, optB88-vdW and RPBE are single points on those structures. optB88-vdW is close kin to rev-vdW-DF2, so their agreement shows little, and RPBE has no dispersion, so it binds large fragments too weakly. A star marks what is adsorbed. Each fragment is alone in its cell on a clean face, where a film that grows is crowded and rough. Energies are electronic, with no zero-point energy unless they say so. The slab is Ta84N84, with its lowest 98 atoms held, in a cell of 1.96 nm² by 27.5 Å, with a dipole correction. Its k-mesh is 2×2 shifted for structures and 2×2 shifted for energies, which are extrapolated from a Gaussian smearing of 0.2 eV. Each energy had a search for lower electronic states. rev-vdW-DF2's also tested for a magnet, and the other methods have spin only where it found one. Free molecules and solids were relaxed in rev-vdW-DF2 too, in cells and meshes of their own, and each method has one cutoff for them and the slab. Atoms count as bonded within 1.22 times the sum of their covalent radii plus 0.1 Å, and hollows of different stacking aren't told apart. Wavenumbers are with the slab held still, so by the reduced mass the stretch of a bond to one of its atoms is too low, by up to about half where that atom is much the lighter.", "search": "The learned potential PET-MAD relaxed 112 starts, which were made by docking it at random sites. It then tried 96 changes to the lowest. Another learned potential relaxed 144 more starts. DFT relaxed 3 of the proposed structures.", "known_errors": ["Against 9 binding energies of H, O and small molecules on Ru, Rh and Ir, derived from measurements, the mean absolute error was 0.33 eV (29% of the mean size) in rev-vdW-DF2, 0.49 (43%) in r²SCAN+rVV10, 0.33 (29%) in optB88-vdW and 0.29 (25%) in RPBE. In rev-vdW-DF2, all of them were too strong. RPBE's error is mostly that of NH₃ and two alkanes, which it binds too weakly or not at all. In rev-vdW-DF2, 7 differences between them of over 0.2 eV (0.61 on average) were 25% off, and 100% had the right sign. So rev-vdW-DF2 missed our pass mark (0.2 eV and 25%, with differences under 50% off and 85% right in sign). Trends between faces are barely tested. No measured case had a halogen, a precursor or a large ligand, or was on Mo or a compound.", "In all 26 whole reactions that were checked against tabulated enthalpies (of metal halides, carbonyls and RuO₄), all four methods put the way from the gaseous precursor to the film too far uphill, by a mean 1.6 to 1.9 eV a molecule (47% to 57% of the mean size). Their spread doesn't show this error, and how it's shared among the steps is unknown.", "A random 75 early fragments were searched again, about three times as hard and from another seed. In rev-vdW-DF2 that found a state over 0.1 eV lower (3% of a mean formation energy) in 6 of them, by at most 0.8 eV. The larger ones among them had had about 50 to 65 starts on PET-MAD, where later ones have 112."], "first_starts_that_became_something_else_on_PET-MAD": {"Ta(HN(CH3)2)(N(CH3)2)2N* + N(CH3)2*": 23, "Ta(N(CH3)2)3N* + HN(CH3)2*": 14, "Ta(N(CH3)2)2N* + HN(CH3)2* + N(CH3)2*": 7, "Ta(HN(CH3)2)(N(CH3)2)N* + 2 N(CH3)2*": 4, "others": 2}, "formation_energy_eV": {"reaction": "Ta(solid) + 8 CH4(g) + 5 NH3(g) → Ta(HN(CH3)2)(N(CH3)2)3N* + 11 H2(g)", "rev-vdW-DF2": 1.83, "r²SCAN+rVV10": 2.2, "optB88-vdW": 1.2, "RPBE": 7.28, "range": "6.08 eV, 194% of their mean size (1.00 eV without RPBE)", "signs": "agree"}, "in_rev-vdW-DF2": {"bonded": "Ta to 1 N and 3 Ta; N to 1 Ta (×2); N to 2 Ta", "bonds_to_the_slab_Å": {"Ta1–N(s)": [2.17], "Ta1–Ta(s)": [3.0, 3.01, 3.55], "N25–Ta(s)": [2.18], "N34–Ta(s)": [2.26], "N39–Ta(s)": [2.04, 2.16]}, "own_bonds_Å": {"Ta1–N6": 2.41, "C2–N6": 1.48, "N6–C8": 1.48, "Ta1–N16": 2.06, "C12–N16": 1.45, "N16–C17": 1.46, "Ta1–N25": 2.41, "C21–N25": 1.48, "N25–C26": 1.47, "Ta1–N34": 2.29, "C30–N34": 1.48, "N34–C35": 1.48, "Ta1–N39": 1.9}, "bader_charge_e": -0.84, "bader_charges_e": {"Ta1": 2.26, "C2": 0.28, "N6": -1.01, "C8": 0.3, "C12": 0.35, "N16": -1.14, "C17": 0.33, "C21": 0.29, "N25": -1.19, "C26": 0.3, "C30": 0.28, "N34": -1.13, "C35": 0.29, "N39": -1.46}, "work_function_eV": {"clean": 4.27, "with_it": 3.52}, "d_band_centre_of_the_bonded_atoms_when_clean_eV": 0.9, "largest_move_of_a_slab_atom_Å": 0.23, "wavenumbers_cm-1": "55 72 79 83 88 105 115 130 137 148 158 171 176 182 196 205 207 213 233 238 246 249 259 269 283 288 299 305 307 325 347 368 399 410 433 437 457 485 502 519 530 798 878 882 887 941 989 992 1006 1011 1040 1042 1053 1063 1067 1071 1079 1098 1110 1112 1117 1127 1171 1177 1186 1228 1235 1358 1371 1376 1382 1386 1388 1402 1404 1408 1415 1417 1421 1422 1426 1431 1435 1437 1442 1442 1447 1452 1456 1465 1468 1470 2831 2838 2847 2853 2872 2880 2893 2903 2908 2913 2924 2927 2962 2967 2988 2993 3007 3009 3025 3046 3056 3066 3077 3094 3158", "poses_and_their_eV_above_it_on_the_structures_mesh": [["Ta to 1 N and 3 Ta; N to 1 Ta (×2); N to 2 Ta", 0.0], ["Ta to 1 N and 2 Ta; N to 1 Ta; N to 2 Ta", 0.05], ["Ta to 1 N and 2 Ta; N to 1 Ta; N to 2 Ta", 0.41]], "structure_Å": "Ta1 0.00 0.00 1.63; C2 0.64 3.22 2.45; H3 1.31 4.07 2.21; H4 -0.28 3.29 1.86; H5 0.39 3.28 3.52; N6 1.33 1.94 2.18; H7 1.76 2.03 1.24; C8 2.42 1.73 3.15; H9 3.01 2.65 3.29; H10 3.10 0.95 2.79; H11 1.99 1.42 4.11; C12 0.10 -0.97 4.70; H13 -0.79 -1.30 5.27; H14 0.57 -1.86 4.27; H15 0.81 -0.54 5.44; N16 -0.25 -0.01 3.68; C17 -0.93 1.11 4.31; H18 -0.25 1.67 4.99; H19 -1.33 1.82 3.57; H20 -1.78 0.76 4.93; C21 2.51 -1.80 2.30; H22 3.24 -2.58 2.04; H23 2.44 -1.74 3.41; H24 2.91 -0.84 1.93; N25 1.19 -2.10 1.70; C26 0.83 -3.45 2.18; H27 -0.02 -3.87 1.65; H28 0.63 -3.47 3.27; H29 1.69 -4.13 2.00; C30 -2.16 -2.37 2.25; H31 -1.67 -3.18 1.71; H32 -1.74 -2.30 3.27; H33 -3.23 -2.64 2.34; N34 -2.03 -1.08 1.54; C35 -3.06 -0.22 2.18; H36 -4.06 -0.61 1.95; H37 -2.91 -0.21 3.27; H38 -3.00 0.83 1.84; N39 -1.01 1.23 0.59; Ta(s) 0.14 0.93 -1.22; Ta(s) -2.27 -1.47 -0.67; Ta(s) 1.09 -1.85 -0.47; N(s) 1.57 0.09 0.14; Ta(s) -2.58 1.94 -0.49"}, "run_times": ["a search for a fragment's poses with the learned potential PET-MAD (207 atoms): 2,615 s on 16 vCPUs (AMD EPYC).", "relaxations with a learned potential, and not DFT (207 atoms): 41 s on one shared H100.", "rev-vdW-DF2 relaxation of a slab, 4 runs (168 to 207 atoms): 202 to 1,607 s each on 16 vCPUs (AMD EPYC, Intel Xeon).", "a run of the DFT code that needed more memory, 3 runs (168 to 207 atoms): 312 to 436 s each on 16 vCPUs (AMD EPYC).", "rev-vdW-DF2 single point on a slab, with a search for lower electronic states, 3 runs (168 to 207 atoms): 560 to 1,007 s each on 32 vCPUs (AMD EPYC, Intel Xeon).", "r²SCAN+rVV10 single point on a slab, with a search for lower electronic states, 2 runs (168 to 207 atoms): 1,000 to 1,195 s each on 16 vCPUs (Intel Xeon).", "optB88-vdW single point on a slab, with a search for lower electronic states, 2 runs (168 to 207 atoms): 419 to 496 s each on 16 vCPUs (Intel Xeon).", "RPBE single point on a slab, with a search for lower electronic states, 2 runs (168 to 207 atoms): 339 to 431 s each on 16 vCPUs (Intel Xeon).", "rev-vdW-DF2 single point on a slab, with a search for lower electronic states (168 atoms): 192 s on 16 vCPUs (AMD EPYC).", "rev-vdW-DF2 force constants of an adsorbate by finite differences in the DFT code, 7 runs (207 atoms): 3,108 to 5,794 s each on 16 vCPUs (AMD EPYC, Intel Xeon)."]}